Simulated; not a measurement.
{"formula": "Rb2KUSe4", "space_group": "P2/m", "property": "relaxed structure and formation energy", "method": {"name": "r²SCAN+rVV10", "program": "dft", "known_error": "On compounds of Pa to Cm in our tests, with or without rVV10, it missed over 50 measured formation enthalpies by 0.07 to 0.08 eV per atom and 147 volumes by 2.2% on average. Its competing phases and elements may have used any of our builds. Put on one zero, their energies agreed within 0.13 meV per atom in nine of ten, but about one magnetic run in fifty ended in another state."}, "notes": ["A learned potential took the relaxation's first steps, and DFT finished it. No distortion of lower symmetry was looked for, except any that an order of spins or orbitals brings, so the crystal may be unstable against one.", "The values with spin–orbit coupling rest on a further run, with no atom moved and the spins started along c. All the others leave it out. With Pa to Cm we haven't tested the coupling's effect on the formation energy against measurement, and it can differ much between functionals and between programs.", "The hull is built from a list of measured and predicted phases of these elements, in the same method. Most of those were relaxed by a learned potential and then loosely by DFT, which in a few left the potential's cell as it was.", "In our tests the cohesive energies of Th to Cm missed by up to 1 eV per atom.", "A label such as Rb1 counts that element's sites, in the structure's order.", "The formation energy is relative to bcc Rb, bcc K, α-U and trigonal Se.", "Our list of phases has no other structure of this formula, so none was compared.", "A partly filled 5f shell has several states in r²SCAN, and a calculation can end in one that is up to 0.1 eV per atom above the lowest, with another gap and another ranking of the magnetic orders.", "The moments on uranium are the spins alone, without the orbital moment, which opposes the spin and is usually as large or larger. The real moments on uranium, and their order, may be quite different, or they may vanish.", "Uranium has no stable isotope, so this crystal is radioactive.", "Its gap is called direct or indirect in the zone of the magnetic cell, which is twice as large as the crystal's primitive cell and folds its bands. r²SCAN puts the filled 5f levels of uranium too high and the empty ones too low, so the real gap may be much wider than r²SCAN's.", "With spin–orbit coupling a gap in r²SCAN+rVV10 is usually too narrow, so it needn't be nearer the real one than the gap without.", "r²SCAN+rVV10 can choose the wrong magnetic order, or give one to a crystal that really has none."], "values": {"formation_energy_eV_per_atom": -1.463, "energy_above_hull_meV_per_atom": 25, "cohesive_energy_eV_per_atom": 3.89, "band_gap_eV": 0.86, "gap_is_direct": false, "least_direct_gap_eV": 0.96, "density_g_per_cm3": 4.78, "volume_Å3_per_atom": 33.17, "magnetic_order": "antiferromagnetic", "kind_of_order_is_decided_in_this_method": true, "net_moment_μB_per_formula_unit": 0.0, "formation_energy_with_spin_orbit_eV_per_atom": -1.475, "band_gap_with_spin_orbit_eV": 0.71, "dimensions_of_bonding": 3, "is_polar": false, "nearest_neighbours_Å": {"U–Se": 2.67, "K–Se": 3.2, "Rb–Se": 3.32}, "neighbours": {"Rb1": "6 Se (4 at 3.59 and 2 at 3.80 Å) [RbSe₆ octahedron, angles 75 to 105°]", "Rb2": "6 Se (4 at 3.32 and 2 at 3.33 Å)", "K": "6 Se (4 at 3.20 and 2 at 3.21 Å) [KSe₆ octahedron, angles 75 to 105°]", "U": "6 Se (2 at 2.67 and 4 at 2.86 Å) [USe₆ octahedron, angles 81 to 99°]", "Se1": "1 U at 2.67 Å, 2 K at 3.20 Å and 3 Rb (2 at 3.32 and 1 at 3.80 Å)", "Se2": "2 U at 2.86 Å (99° apart), 1 K at 3.21 Å and 3 Rb (1 at 3.33 and 2 at 3.59 Å)"}, "lowest_mixture_of_other_formulas": [{"formula": "Rb3USe4", "space_group": "P2/c", "share_of_atoms": 0.667, "formation_energy_eV_per_atom": -1.481, "structure_is_from": "Alexandria"}, {"formula": "K3USe4", "space_group": "P2/c", "share_of_atoms": 0.333, "formation_energy_eV_per_atom": -1.505, "structure_is_from": "Alexandria"}], "energy_above_that_mixture_meV_per_atom": 25}, "structure": {"cell": {"a": 7.863, "b": 4.355, "c": 8.136, "beta": 107.76}, "sites": [["Rb", "1a", 0, 0, 0], ["Rb", "1e", 0.5, 0.5, 0], ["K", "1f", 0, 0.5, 0.5], ["U", "1g", 0.5, 0, 0.5], ["Se", "2m", 0.2873, 0, 0.7001], ["Se", "2n", 0.2996, 0.5, 0.3056]], "relaxed_in": "r²SCAN+rVV10", "before_relaxation": {"source": "a calculated one from the Alexandria database", "space_group": "P2/m", "cell": {"a": 8.032, "b": 4.391, "c": 8.266, "beta": 108.01}, "sites": [["Rb", "1a", 0, 0, 0], ["Rb", "1e", 0.5, 0.5, 0], ["K", "1f", 0, 0.5, 0.5], ["U", "1g", 0.5, 0, 0.5], ["Se", "2m", 0.291, 0, 0.6975], ["Se", "2n", 0.3024, 0.5, 0.3074]]}}, "notes_on_the_results": {"notes": ["Through its 6 Se, U shares edges with 2 U. That count leaves out Rb and K."]}, "run_times": {"relaxation_and_ground_state": ["The learned potential PET-OMat, first guess at the structure, which DFT may not use (8 atoms): 8 s on 4 vCPUs (Intel Xeon).", "r²SCAN+rVV10 single point, 8 runs (8 atoms): from 11 s (50 k-points, light settings) to 34 s (36 k-points, spin-polarised) on 4 vCPUs (Intel Xeon), summing to 2.6 min.", "r²SCAN+rVV10 single point, 10 runs (spin-polarised): from 7 s (8 atoms, 144 k-points) to 24 s (16 atoms, 72 k-points) on 16 vCPUs, summing to 2.2 min.", "r²SCAN+rVV10 relaxation (8 atoms, 72 k-points, spin-polarised, 6 steps): 68 s on 16 vCPUs (Intel Xeon).", "r²SCAN+rVV10 single point with band energies, 4 runs (16 atoms, spin-polarised): from 14 s (72 k-points, bands at 22 k-points) to 26 s (72 k-points, bands at 109 k-points) on 16 vCPUs, summing to 79 s.", "r²SCAN+rVV10+SOC single point with band energies, 2 runs (16 atoms, 24 k-points): 25 s (bands at 13 k-points) and 81 s (with a search for the band edges over many further k-points) on 16 vCPUs.", "Together these used 1.9 vCPU-hours."]}}